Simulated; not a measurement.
{"formula": "CrZrTe4", "space_group": "P2/m", "property": "magnetocrystalline anisotropy and orbital moments", "method": {"name": "r²SCAN with spin–orbit coupling, in the projected form, by second variation, summed by tetrahedra", "program": "dft", "known_error": "On 20 ferromagnetic metals in our tests, given their measured structures and orders, it had the measured easy direction for 16 and the anisotropy constant within a factor of two for 10, but another order can reverse its sign. r²SCAN has no unique form for spins that can tilt. On 60 random magnets with small cells, in the DFT code but with smearing, older PAW data and coarser k-meshes, the spin–orbit part in its multicollinear form, which we trust less, differed from the projected form's by a median of 21%, and had the other sign for 6. In the projected form, second variation came within 10% of self-consistent runs for 56 of the 58 of those that had both."}, "notes": ["These values belong to the calculated collinear order, which may well not be the real one, and another order would have others.", "The anisotropy is for 0 K, and includes the dipolar energy. We haven't tested the orbital moments against measurements.", "An element's sites are numbered as they come in the structure.", "The remaining notes are on the crystal's structure and ground state.", "r²SCAN+rVV10 can give a metal moments that are too large, or that the real one lacks, and can choose the wrong order."], "caution": "Some of these results are doubtful; see the notes after them.", "values": {"anisotropy_constant_MJ_per_m3": 0.083, "anisotropy_energy_meV_per_magnetic_atom": 0.089, "easy_axis": "[1 0 0.80]", "hard_axis": "[−0.77 0 1]", "direction_is_clear_of_the_k_point_error": false, "spin_magnetisation_T": 0.18, "orbital_moments_μB": {"spins along [1 0 0.80]": {"Cr": 0.037, "Zr": 0.008, "Te1": 0.009, "Te2": 0.02}, "spins along b": {"Cr": 0.037, "Zr": 0.012, "Te1": 0.01, "Te2": 0.021}}}, "structure": {"cell": {"a": 6.659, "b": 3.919, "c": 6.566, "beta": 90.61}, "sites": [["Cr", "1a", 0, 0, 0], ["Zr", "1e", 0.5, 0.5, 0], ["Te", "2m", 0.3197, 0, 0.7323], ["Te", "2n", 0.1509, 0.5, 0.2501]], "relaxed_in": "r²SCAN+rVV10", "starting_structure": "a calculated one, made by putting other elements into a structure from the Materials Project or the Crystallography Open Database and relaxing it with the learned potential PET-OMat"}, "ground_state": {"method": "r²SCAN+rVV10", "program": "dft", "energy_above_hull_meV_per_atom": 51, "magnetic_order": "ferromagnetic", "kind_of_order_is_decided_in_this_method": false}, "notes_on_the_results": {"notes": ["Spin–orbit coupling is added to the collinear state by second variation. In r²SCAN the spin moments within atomic spheres are Cr 3.02, Te1 −0.08, Te2 −0.12 μB.", "The easiest direction comes out as [1 0 0.80]. Spins along b cost 0.089 meV per magnetic atom more, and along [−0.77 0 1], the hardest, 1.492. The barrier between the first two is K = 0.083 MJ/m³, to within about 0.125 from the k-points and how they are summed. K is too near its error, so which direction is easier isn't settled.", "In meV per magnetic atom, the energy along b less that along [1 0 0.80] is made of +0.112 from spin–orbit coupling in second variation with smearing, −0.001 from removing the smearing and −0.022 from the dipolar fields between the atoms (without a sample's shape). Half the change in each element's spin–orbit energy is Cr +0.035, Zr −0.032, Te +0.275. That splits what two elements cause together equally between them, and would add up to the first part if second order were exact. Here the shares add up to +0.279, which is far from it, so they are at best a rough guide to which element causes the anisotropy.", "Orbital moments are means over a site's atoms, projected on orthogonalised (Löwdin) atomic orbitals, in second variation, and positive where parallel to the atom's spin.", "The anisotropy field 2|K|/M would be 1.17 T and the hardness 1.81, but no field, magnetic hardness or energy product is given as a value, since K's sign isn't settled.", "The dipolar part is summed over the spin density of the run without spin–orbit coupling. It leaves out each atom's field on itself, taking an atom to be all the points that lie nearest to it. With touching spheres as the atoms, it would be −0.021 meV per magnetic atom, in place of −0.022.", "In its projected form, r²SCAN sees the spin density only along the direction that is being tested, so a tilt of the spins away from that direction has no exchange field.", "The finest k-mesh has 5,832 points. The directions' energies are summed on it by tetrahedra, which have no smearing but converge more slowly with the k-mesh. The density, the spin and orbital moments and the elements' shares have a Gaussian smearing of 0.1 eV. The PAW data and the cutoff, of 528 eV, are the defaults of the DFT code.", "The remaining notes are on the crystal's structure and ground state.", "The magnetic order is undecided, since the lowest states are too close to rank with confidence."]}, "run_times": {"this_property": ["r²SCAN single point (6 atoms, 216 k-points, spin-polarised): 19 s on 4 vCPUs (Intel Xeon).", "NumPy and SciPy, dipolar sum over the spin density: 3 s on 4 vCPUs (Intel Xeon).", "r²SCAN single point with force-theorem magnetic anisotropy, continued from the converged state, 2 runs (6 atoms, 216 k-points, spin-polarised): 2.8 min (1,728-point k-mesh for the non-self-consistent bands) and 6.4 min (5,832-point k-mesh for the non-self-consistent bands) on 4 vCPUs (Intel Xeon).", "Together these used 38 vCPU-minutes."]}}